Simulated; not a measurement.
{"formula": "TlHgAs3S6", "space_group": "P2_1/c", "property": "effective masses", "method": {"name": "r²SCAN without spin–orbit coupling or phonons, as the bare bands' conductivity masses, averaged over each edge's carriers at 300 K", "program": "The DFT code and BoltzTraP2 26.3.1", "known_error": "In our tests against HSE06 with spin–orbit coupling, r²SCAN's mean masses were 8% off for the electrons of 12 semiconductors and 13% off for the holes of nine, which were mostly too light."}, "notes": ["A carrier's mass is the harmonic mean over directions.", "The distance to the next band is the least at one k-point, among the states within 0.1 eV of the edge.", "A density-of-states mass gives the effective density of states at 300 K, and can lie under the conductivity mass where a band isn't parabolic.", "Spin–orbit coupling on its heavy atoms can change the masses markedly.", "Coordinates of k are in the reciprocal axes of the conventional cell.", "The remaining notes are on the crystal's structure and ground state.", "The gap in r²SCAN is typically 20 to 30% too narrow, by our tests."], "caution": "The crystal's structure or ground state is in some doubt; see the notes after the results.", "structure": {"cell": {"a": 6.103, "b": 11.759, "c": 17.183, "beta": 109.79}, "sites": [["Tl", "4e", 0.0689, 0.1157, 0.1912], ["Hg", "4e", 0.1805, 0.5986, 0.0973], ["As", "4e", 0.3123, 0.1661, 0.9176], ["As", "4e", 0.4061, 0.633, 0.931], ["As", "4e", 0.4477, 0.1308, 0.7466], ["S", "4e", 0.063, 0.6402, 0.9513], ["S", "4e", 0.2232, 0.6415, 0.7892], ["S", "4e", 0.2478, 0.1555, 0.3814], ["S", "4e", 0.3489, 0.636, 0.6169], ["S", "4e", 0.3698, 0.5565, 0.2419], ["S", "4e", 0.493, 0.1776, 0.0568]], "relaxed_in": "r²SCAN", "starting_structure": "a measured one from the Crystallography Open Database"}, "values": {"electron_mass_mₑ": 0.74, "electron_masses_by_direction_mₑ": {"at 3° from the normal to the bc plane": 0.59, "at 3° from c": 0.67, "along b": 1.2}, "electron_density_of_states_mass_mₑ": 1.2, "effective_density_of_conduction_states_at_300_K_per_cm3": 3.1e+19, "conduction_bottom_at": "near k = (0.4, 0.01, −0.64)", "distance_to_the_next_conduction_band_eV": 0.0, "hole_mass_mₑ": 2.3, "hole_masses_by_direction_mₑ": {"at 11° from a": 1.5, "at 11° from the normal to the ab plane": 2.8, "along b": 3.7}, "hole_density_of_states_mass_mₑ": 1.8, "effective_density_of_valence_states_at_300_K_per_cm3": 6.2e+19, "valence_top_at": "zone-boundary point k = (0.5, 0, 0)", "distance_to_the_next_valence_band_eV": 0.0}, "ground_state": {"method": "r²SCAN", "program": "dft", "energy_above_hull_meV_per_atom": 0, "magnetic_order": "none"}, "notes_on_the_results": {"notes": ["The remaining notes are on the crystal's structure and ground state.", "Its volume ends 7% larger than in the measured structure from which it began, which is beyond the usual error."]}, "run_times": {"this_property": ["r²SCAN single point with band energies, 7 runs (44 atoms, 8 k-points): from 16 s (bands at 1 k-point) to 3.9 min (bands at 320 k-points) on 16 vCPUs (AMD EPYC), summing to 12 min.", "BoltzTraP2, band interpolation and Boltzmann transport (44 atoms, 16 bands, 582 irreducible k-points): 10 s on 4 vCPUs (AMD EPYC).", "Together these used 3.2 vCPU-hours."]}}